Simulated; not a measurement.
{"step": "H2O* → OH* + H*", "face": "Al₃Ta(110)", "about": "Part of a network of reactions for the thermal atomic layer deposition of Al3Ta on itself. The slab was cut from the crystal at rev-vdW-DF2's lattice (a = 3.846, c = 8.550 Å), and is 8.1 Å thick, with its lowest 57% of atoms held and Al outermost. In rev-vdW-DF2 it had the lowest surface energy of 23 endings of 9 low-index faces that aren't polar, each in its smallest cell, at chemical potentials midway between those of the film's equilibria with its two neighbouring solids. In rev-vdW-DF2's tests of this slab with Cl, CO and an adatom, a finer k-mesh than the energies' moved an energy of adsorption by up to 0.01 eV (0.7%), a wider cell (where the site was the same) by 0.01 eV (0.6%), and more held layers by 0.04 eV (2.3%), where the percentages are of those energies' mean size.", "method": "Plane-wave PAW DFT in our DFT code. rev-vdW-DF2 made the structures and vibrations, from starts that learned potentials proposed, and r²SCAN+rVV10, optB88-vdW and RPBE are single points on those structures. optB88-vdW is close kin to rev-vdW-DF2, so their agreement shows little, and RPBE has no dispersion, so it binds large fragments too weakly. A star marks what is adsorbed. Each fragment is alone in its cell on a clean face, where a film that grows is crowded and rough. Energies are electronic, with no zero-point energy unless they say so. The slab is Al66Ta18, with its lowest 48 atoms held, in a cell of 1.40 nm² by 25 Å, with a dipole correction. Its k-mesh is 2×2 shifted for structures and 3×3 for energies, which are extrapolated from a Gaussian smearing of 0.2 eV. Each energy had a search for lower electronic states. rev-vdW-DF2's also tested for a magnet, and the other methods have spin only where it found one. Wavenumbers are with the slab held still, so by the reduced mass the stretch of a bond to one of its atoms is too low, by up to about half where that atom is much the lighter. Reactants and products are each at their lowest found, and apart, from runs that aren't among those timed here. Free molecules and solids were relaxed in rev-vdW-DF2 too, in cells and meshes of their own, and each method has one cutoff for them and the slab. Atoms count as bonded within 1.22 times the sum of their covalent radii plus 0.1 Å, and hollows of different stacking aren't told apart.", "search": "The learned potential PET-MAD began 18 scans and 40 guesses with the bonds half made, and refined the lowest, which it also tried at 24 other places. Another learned potential climbed from 32 copies of the lowest tops. DFT tried 3 of the lowest paths, and a lower one may exist. Moves between sites and conformers are taken to be faster than the step. One calculator jumped between all these structures, which is the likely cause of any warning on its trajectory's energy.", "known_errors": ["Against 15 barriers of small molecules on Ru, Rh, Ir and NiAl, derived from measurements (three are those of functionals that match molecular beams, one of them RPBE), the mean absolute error was 0.41 eV (46% of the mean size) in rev-vdW-DF2, 0.50 (55%) in r²SCAN+rVV10, 0.35 (39%) in optB88-vdW and 0.16 (18%) in RPBE. On average rev-vdW-DF2 put the 7 from the gas 0.56 eV (77%) too low, the 5 splittings on the surface 0.29 eV (31%) too low and the 3 recombinations 0.28 eV (22%) too high. In rev-vdW-DF2, 29 differences between them of over 0.2 eV (0.87 on average) were 58% off, and 86% had the right sign. So rev-vdW-DF2 missed our pass mark (0.2 eV and 25%, with differences under 50% off and 85% right in sign). RPBE met it. Trends between faces are barely tested. No measured case had a halogen, a precursor or a large ligand, or was on Mo or a silicide.", "A random 162 steps were searched again on PET-MAD alone, about three times as hard and from another seed. In rev-vdW-DF2 its top was over 0.1 eV lower (about 14% of a typical barrier) in 24, and that much higher in 11. Only 10 of the lower ones were converged saddles that lead to the products, and those were at most 0.5 eV lower.", "As a test of the program alone, VASP made r²SCAN+rVV10 single points on the same structures for 1099 steps of smaller fragments without spin. Its barriers differed from our DFT code's by a mean 0.004 eV (0.6% of their mean size), and by at most 0.03."], "outcome": "The top is a saddle that was converged on DFT's forces, with a negative curvature along its mode. DFT relaxations from its two sides gave the structures before and after it. Those could stop at 0.05 eV/Å, so either may be a shelf and no true minimum.", "top_above_the_reactants_eV": {"rev-vdW-DF2": 0.52, "r²SCAN+rVV10": 0.58, "optB88-vdW": 0.53, "RPBE": 0.62, "range": "0.10 eV, 18% of their mean size (0.06 eV without RPBE)"}, "top_above_the_free_molecule_eV": {"rev-vdW-DF2": -0.03, "r²SCAN+rVV10": -0.06, "optB88-vdW": -0.02, "RPBE": 0.36, "range": "0.42 eV, 357% of their mean size (0.04 eV without RPBE)", "signs": "differ, but only by RPBE's"}, "reaction_energy_eV": {"rev-vdW-DF2": -0.85, "r²SCAN+rVV10": -0.84, "optB88-vdW": -0.95, "RPBE": -0.72, "range": "0.23 eV, 27% of their mean size (0.11 eV without RPBE)", "signs": "agree"}, "rates": {"about": "By transition-state theory, at kT/h over the highest in free energy of the top and the two sides, with no tunnelling, diffusion or count of equivalent paths. Where two fragments meet, a constant is per site, and is to be multiplied by both coverages. The adsorbate's atoms vibrate harmonically on a rigid slab, with imaginary modes and those under 50 cm⁻¹ raised to that, which understates the entropy of what is loosely bound.", "°C": [200, 300, 400], "forward": {"rev-vdW-DF2_zero_point_change_to_the_top_eV": -0.19, "rev-vdW-DF2_prefactor_over_the_top_at_300_°C_per_s": "1.5e+12", "log10_rate_constant_per_s": {"rev-vdW-DF2": [8.5, 9.2, 9.7], "r²SCAN+rVV10": [8.0, 8.7, 9.3], "optB88-vdW": [8.5, 9.2, 9.7], "RPBE": [7.5, 8.3, 8.9], "range": [1.0, 0.9, 0.8], "range_without_RPBE": [0.5, 0.5, 0.4]}}, "backward": {"rev-vdW-DF2_zero_point_change_to_the_top_eV": -0.06, "rev-vdW-DF2_prefactor_over_the_top_at_300_°C_per_s": "2.2e+13", "log10_rate_constant_per_s": {"rev-vdW-DF2": [-0.7, 1.8, 3.6], "r²SCAN+rVV10": [-1.2, 1.4, 3.2], "optB88-vdW": [-1.8, 0.9, 2.8], "RPBE": [-0.4, 2.1, 3.8], "range": [1.4, 1.2, 1.0], "range_without_RPBE": [1.1, 0.9, 0.8]}}, "from_the_gas": {"about": "Of an ideal gas that is trapped at every collision, and then either leaves or takes this step, on 15 sites a nm².", "collisions_per_site_and_s_at_10_Pa": [19000.0, 17000.0, 16000.0], "log10_chance_per_collision": {"rev-vdW-DF2": [-1.4, -1.5, -1.6], "r²SCAN+rVV10": [-1.0, -1.2, -1.4], "optB88-vdW": [-1.4, -1.6, -1.7], "RPBE": [-5.5, -5.0, -4.5], "range": [4.5, 3.8, 3.1], "range_without_RPBE": [0.4, 0.4, 0.3]}}}, "in_rev-vdW-DF2": {"apart": {"H2O*": "O to 1 Al", "H*": "H to 2 Al", "OH*": "O to 2 Al"}, "along_the_path": {"before": {"eV_against_the_top_on_the_structures_mesh": -0.53, "parting_O1–H3_Å": 0.98, "bonded": "O to 1 Al"}, "top": {"eV_against_the_top_on_the_structures_mesh": 0.0, "parting_O1–H3_Å": 1.31, "bonded": "O to 1 Al; H to 1 Al"}, "after": {"eV_against_the_top_on_the_structures_mesh": -1.47, "parting_O1–H3_Å": 2.33, "bonded": "O to 2 Al; H to 1 Al and 1 Ta"}}, "at_the_top": {"bonds_to_the_slab_Å": {"O1–Al(s)": [1.89], "H3–Al(s)": [2.01]}, "own_bonds_Å": {"O1–H2": 0.98}, "bader_charge_e": -0.77, "bader_charges_e": {"O1": -1.27, "H2": 0.55, "H3": -0.04}, "work_function_eV": {"clean": 4.01, "with_it": 3.92}, "largest_move_of_a_slab_atom_Å": 0.16, "wavenumbers_cm-1": "1295i 115 178 332 444 610 802 1144 3599", "structure_Å": "O1 0.00 0.00 1.80; H2 0.56 -0.61 2.33; H3 -0.74 -0.66 0.95; Al(s) 0.61 0.58 0.12"}}, "notes": ["No barrier was sought between the gas and its adsorbed state."], "run_times": ["a search for a fragment's poses with the learned potential PET-MAD (87 atoms): 173 s on 16 vCPUs (AMD EPYC).", "a search for a step's saddles with the learned potential PET-MAD (87 atoms): 741 s on 16 vCPUs (AMD EPYC).", "rev-vdW-DF2 search for a saddle and its ends in our DFT code, with the learned potential PET-MAD choosing the steps (87 atoms): 631 s on 16 vCPUs (AMD EPYC).", "rev-vdW-DF2 relaxation of a slab in our DFT code (84 atoms): 35 s on 16 vCPUs (AMD EPYC).", "rev-vdW-DF2 single point on a slab in our DFT code, with a search for lower electronic states, 3 runs (84 to 87 atoms): 18 to 633 s each on 16 vCPUs (AMD EPYC, Intel Xeon).", "r²SCAN+rVV10 single point on a slab in our DFT code, with a search for lower electronic states, 2 runs (84 to 87 atoms): 126 to 239 s each on 16 vCPUs (AMD EPYC, Intel Xeon).", "optB88-vdW single point on a slab in our DFT code, with a search for lower electronic states, 2 runs (84 to 87 atoms): 29 to 52 s each on 16 vCPUs (AMD EPYC).", "RPBE single point on a slab in our DFT code, with a search for lower electronic states, 2 runs (84 to 87 atoms): 28 to 34 s each on 16 vCPUs (AMD EPYC).", "searches for saddles and their ends with a learned potential, and not DFT (87 atoms): 10 s on one shared H100.", "rev-vdW-DF2 force constants of an adsorbate by finite differences in our DFT code (87 atoms): 380 s on 16 vCPUs (AMD EPYC)."]}